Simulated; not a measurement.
{"series": "Adatoms at a B step (with a triangular microfacet) of Cu(111)", "what_changes": "the adatom", "about": "These values are gathered from the members' own records, and the series may have further members that aren't given here. A pair of members is compared in the methods that have both. The methods disagree on it if two put it in opposite orders, each by more than any stated margin, and it's otherwise too close to tell if one is within that margin. Signs are counted likewise. A percentage is null where the mean size is within the margin. Agreement between methods doesn't show that they're right.", "quantities": [{"quantity": "barrier for hopping along the step's foot, in eV", "methods_and_checks": ["Plane-wave PAW in the DFT code. Sites and paths were searched on a learned potential that was corrected to each member's first method, and were converged in every semilocal one, while any hybrid's values are single points. The steps lie only four to six rows apart, and wider terraces weren't tried. That, the slab's thinness and its k-mesh can each move a small value by a large part of itself. A barrier for hopping is the highest saddle on the lowest route that was found from the adatom's lowest site to a copy of it, less that site's energy. Against 5 measured barriers along steps, r²SCAN+rVV10's median error is 35% (0.27 eV), and against 10 measured Ehrlich–Schwoebel barriers it is 0.15 eV (120% of their mean size), with 0.68 eV the worst. PBEsol's are 39% and 136%, and RPBE's 30% and 98%. Always guessing the median measured value would err by 18% and 0.05 eV (44%), so both miss our marks. It was noticed afterwards that one measured descent probably counts from a trap at the step's brink. Counted so, r²SCAN+rVV10's median error falls to 0.10 eV (85%), which still misses. Real steps have kinks, at which descent can be easier."], "members": [{"member": "Mg", "r²SCAN+rVV10": 0.172, "PBEsol": 0.177, "RPBE": 0.165}, {"member": "Al", "note": "Its own record lists a doubt, and the adatom is only metastable on the surface.", "r²SCAN+rVV10": 0.305, "PBEsol": 0.3, "RPBE": 0.273}, {"member": "Ti", "r²SCAN+rVV10": 0.245, "PBEsol": 0.219, "RPBE": 0.21}, {"member": "Cr", "r²SCAN+rVV10": 0.203, "PBEsol": 0.224, "RPBE": 0.196}, {"member": "Mn", "r²SCAN+rVV10": 0.208, "PBEsol": 0.236, "RPBE": 0.2}, {"member": "Fe", "r²SCAN+rVV10": 0.433, "PBEsol": 0.406, "RPBE": 0.379}, {"member": "Co", "r²SCAN+rVV10": 0.351, "PBEsol": 0.353, "RPBE": 0.31}, {"member": "Ni", "r²SCAN+rVV10": 0.337, "PBEsol": 0.392, "RPBE": 0.331}, {"member": "Cu", "r²SCAN+rVV10": 0.347, "PBEsol": 0.352, "RPBE": 0.293}, {"member": "Zn", "r²SCAN+rVV10": 0.308, "PBEsol": 0.303, "RPBE": 0.24}, {"member": "Zr", "note": "Its own record lists a doubt, and the adatom is only metastable on the surface.", "r²SCAN+rVV10": 0.208, "PBEsol": 0.198, "RPBE": 0.178}, {"member": "Nb", "note": "Its own record lists a doubt, and the adatom is only metastable on the surface.", "r²SCAN+rVV10": 0.194, "PBEsol": 0.266, "RPBE": 0.193}, {"member": "Mo", "note": "Its own record lists a doubt, and the adatom is only metastable on the surface.", "r²SCAN+rVV10": 0.21, "PBEsol": 0.252, "RPBE": 0.209}, {"member": "Ru", "note": "Its own record lists a doubt, and the adatom is only metastable on the surface.", "r²SCAN+rVV10": 0.481, "PBEsol": 0.455, "RPBE": 0.412}, {"member": "Rh", "note": "Its own record lists a doubt, and the adatom is only metastable on the surface.", "r²SCAN+rVV10": 0.431, "PBEsol": 0.441, "RPBE": 0.379}, {"member": "Pd", "r²SCAN+rVV10": 0.401, "PBEsol": 0.412, "RPBE": 0.346}, {"member": "Ag", "r²SCAN+rVV10": 0.302, "PBEsol": 0.316, "RPBE": 0.245}, {"member": "In", "r²SCAN+rVV10": 0.245, "PBEsol": 0.245, "RPBE": 0.175}, {"member": "Sn", "r²SCAN+rVV10": 0.298, "PBEsol": 0.293, "RPBE": 0.25}, {"member": "Sb", "r²SCAN+rVV10": 0.385, "PBEsol": 0.376, "RPBE": 0.344}, {"member": "Hf", "note": "Its own record lists a doubt, and the adatom is only metastable on the surface.", "r²SCAN+rVV10": 0.214, "PBEsol": 0.224, "RPBE": 0.197}, {"member": "Ta", "note": "Its own record lists a doubt, and the adatom is only metastable on the surface.", "r²SCAN+rVV10": 0.327, "PBEsol": 0.36, "RPBE": 0.303}, {"member": "W", "note": "Its own record lists a doubt, and the adatom is only metastable on the surface.", "r²SCAN+rVV10": 0.276, "PBEsol": 0.351, "RPBE": 0.275}, {"member": "Ir", "note": "Its own record lists a doubt, and the adatom is only metastable on the surface.", "r²SCAN+rVV10": 0.537, "PBEsol": 0.549, "RPBE": 0.485}, {"member": "Pt", "note": "Its own record lists a doubt, and the adatom is only metastable on the surface.", "r²SCAN+rVV10": 0.547, "PBEsol": 0.55, "RPBE": 0.481}, {"member": "Au", "r²SCAN+rVV10": 0.446, "PBEsol": 0.45, "RPBE": 0.359}, {"member": "Bi", "r²SCAN+rVV10": 0.318, "PBEsol": 0.311, "RPBE": 0.285}], "agreement": {"margin": 0.02, "all methods": {"on_each_member's_sign": {"agree": 27, "disagree": 0}, "on_each_pair's_order": {"agree": 279, "disagree": 13, "too_close_to_tell": 59}}, "PBEsol against r²SCAN+rVV10": {"on_each_member's_sign": {"agree": 27, "disagree": 0}, "on_each_pair's_order": {"agree": 288, "disagree": 8, "too_close_to_tell": 55}, "mean_difference": 0.0104, "mean_absolute_difference_as_percent_of_the_mean_size": 6.0, "mean_absolute_difference_in_changes_between_members_as_percent_of_their_mean_size": 23.6}, "RPBE against r²SCAN+rVV10": {"on_each_member's_sign": {"agree": 27, "disagree": 0}, "on_each_pair's_order": {"agree": 286, "disagree": 7, "too_close_to_tell": 58}, "mean_difference": -0.0376, "mean_absolute_difference_as_percent_of_the_mean_size": 11.6, "mean_absolute_difference_in_changes_between_members_as_percent_of_their_mean_size": 24.0}}}, {"quantity": "Ehrlich–Schwoebel barrier, by a hop, in eV", "methods_and_checks": ["Plane-wave PAW in the DFT code. Sites and paths were searched on a learned potential that was corrected to each member's first method, and were converged in every semilocal one, while any hybrid's values are single points. The steps lie only four to six rows apart, and wider terraces weren't tried. That, the slab's thinness and its k-mesh can each move a small value by a large part of itself. An Ehrlich–Schwoebel barrier is the descent's saddle less that of the terrace's hop. Against 5 measured barriers along steps, r²SCAN+rVV10's median error is 35% (0.27 eV), and against 10 measured Ehrlich–Schwoebel barriers it is 0.15 eV (120% of their mean size), with 0.68 eV the worst. PBEsol's are 39% and 136%, and RPBE's 30% and 98%. Always guessing the median measured value would err by 18% and 0.05 eV (44%), so both miss our marks. It was noticed afterwards that one measured descent probably counts from a trap at the step's brink. Counted so, r²SCAN+rVV10's median error falls to 0.10 eV (85%), which still misses. Real steps have kinks, at which descent can be easier."], "members": [{"member": "Mg", "r²SCAN+rVV10": 0.449, "PBEsol": 0.435, "RPBE": 0.34}, {"member": "Al", "note": "Its own record lists a doubt, and the adatom is only metastable on the surface.", "r²SCAN+rVV10": 0.452, "PBEsol": 0.449, "RPBE": 0.382}, {"member": "Ti", "r²SCAN+rVV10": 0.772, "PBEsol": 0.868, "RPBE": 0.709}, {"member": "Cr", "r²SCAN+rVV10": 0.541, "PBEsol": 0.575, "RPBE": 0.444}, {"member": "Mn", "r²SCAN+rVV10": 0.52, "PBEsol": 0.558, "RPBE": 0.428}, {"member": "Fe", "r²SCAN+rVV10": 0.645, "PBEsol": 0.678, "RPBE": 0.512}, {"member": "Co", "r²SCAN+rVV10": 0.581, "PBEsol": 0.619, "RPBE": 0.438}, {"member": "Ni", "r²SCAN+rVV10": 0.515, "PBEsol": 0.718, "RPBE": 0.519}, {"member": "Cu", "r²SCAN+rVV10": 0.499, "PBEsol": 0.477, "RPBE": 0.333}, {"member": "Zn", "r²SCAN+rVV10": 0.225, "PBEsol": 0.215, "RPBE": 0.091}, {"member": "Zr", "note": "Its own record lists a doubt, and the adatom is only metastable on the surface.", "r²SCAN+rVV10": 0.962}, {"member": "Nb", "note": "Its own record lists a doubt, and the adatom is only metastable on the surface.", "r²SCAN+rVV10": 0.827, "PBEsol": 0.949, "RPBE": 0.767}, {"member": "Mo", "note": "Its own record lists a doubt, and the adatom is only metastable on the surface.", "r²SCAN+rVV10": 0.588, "PBEsol": 0.71, "RPBE": 0.515}, {"member": "Ru", "note": "Its own record lists a doubt, and the adatom is only metastable on the surface.", "r²SCAN+rVV10": 0.775, "PBEsol": 0.867, "RPBE": 0.664}, {"member": "Rh", "note": "Its own record lists a doubt, and the adatom is only metastable on the surface.", "r²SCAN+rVV10": 0.711, "PBEsol": 0.9, "RPBE": 0.684}, {"member": "Pd", "r²SCAN+rVV10": 0.72, "PBEsol": 0.715, "RPBE": 0.542}, {"member": "Ag", "r²SCAN+rVV10": 0.416, "PBEsol": 0.395, "RPBE": 0.248}, {"member": "In", "r²SCAN+rVV10": 0.281, "PBEsol": 0.273, "RPBE": 0.206}, {"member": "Sn", "r²SCAN+rVV10": 0.51, "PBEsol": 0.508, "RPBE": 0.439}, {"member": "Sb", "r²SCAN+rVV10": 0.614, "PBEsol": 0.613, "RPBE": 0.516}, {"member": "Hf", "note": "Its own record lists a doubt, and the adatom is only metastable on the surface."}, {"member": "Ta", "note": "Its own record lists a doubt, and the adatom is only metastable on the surface.", "r²SCAN+rVV10": 0.972}, {"member": "W", "note": "Its own record lists a doubt, and the adatom is only metastable on the surface.", "r²SCAN+rVV10": 0.695, "PBEsol": 0.832, "RPBE": 0.601}, {"member": "Ir", "note": "Its own record lists a doubt, and the adatom is only metastable on the surface.", "r²SCAN+rVV10": 0.815, "PBEsol": 0.997, "RPBE": 0.79}, {"member": "Pt", "note": "Its own record lists a doubt, and the adatom is only metastable on the surface.", "r²SCAN+rVV10": 0.832, "PBEsol": 0.811, "RPBE": 0.64}, {"member": "Au", "r²SCAN+rVV10": 0.326, "PBEsol": 0.321, "RPBE": 0.154}, {"member": "Bi", "r²SCAN+rVV10": 0.591, "PBEsol": 0.591, "RPBE": 0.49}]}, {"quantity": "Ehrlich–Schwoebel barrier, by exchange, in eV", "methods_and_checks": ["Plane-wave PAW in the DFT code. Sites and paths were searched on a learned potential that was corrected to each member's first method, and were converged in every semilocal one, while any hybrid's values are single points. The steps lie only four to six rows apart, and wider terraces weren't tried. That, the slab's thinness and its k-mesh can each move a small value by a large part of itself. An Ehrlich–Schwoebel barrier is the descent's saddle less that of the terrace's hop. Against 5 measured barriers along steps, r²SCAN+rVV10's median error is 35% (0.27 eV), and against 10 measured Ehrlich–Schwoebel barriers it is 0.15 eV (120% of their mean size), with 0.68 eV the worst. PBEsol's are 39% and 136%, and RPBE's 30% and 98%. Always guessing the median measured value would err by 18% and 0.05 eV (44%), so both miss our marks. It was noticed afterwards that one measured descent probably counts from a trap at the step's brink. Counted so, r²SCAN+rVV10's median error falls to 0.10 eV (85%), which still misses. Real steps have kinks, at which descent can be easier."], "members": [{"member": "Mg", "r²SCAN+rVV10": 0.311, "PBEsol": 0.308, "RPBE": 0.218}, {"member": "Al", "note": "Its own record lists a doubt, and the adatom is only metastable on the surface.", "r²SCAN+rVV10": 0.0, "PBEsol": 0.0, "RPBE": -0.028}, {"member": "Ti", "r²SCAN+rVV10": 0.192, "PBEsol": 0.056, "RPBE": 0.057}, {"member": "Cr", "r²SCAN+rVV10": 0.291, "PBEsol": 0.223, "RPBE": 0.193}, {"member": "Mn", "r²SCAN+rVV10": 0.193, "PBEsol": 0.138, "RPBE": 0.114}, {"member": "Fe", "r²SCAN+rVV10": 0.124, "PBEsol": 0.049, "RPBE": 0.07}, {"member": "Co", "r²SCAN+rVV10": 0.114, "PBEsol": 0.022, "RPBE": 0.048}, {"member": "Ni", "r²SCAN+rVV10": 0.091, "PBEsol": 0.042, "RPBE": 0.037}, {"member": "Cu", "r²SCAN+rVV10": 0.165, "PBEsol": 0.154, "RPBE": 0.151}, {"member": "Zn", "r²SCAN+rVV10": 0.151, "PBEsol": 0.152, "RPBE": 0.164}, {"member": "Zr", "note": "Its own record lists a doubt, and the adatom is only metastable on the surface.", "r²SCAN+rVV10": 0.05}, {"member": "Nb", "note": "Its own record lists a doubt, and the adatom is only metastable on the surface.", "r²SCAN+rVV10": 0.022, "RPBE": -0.03}, {"member": "Mo", "note": "Its own record lists a doubt, and the adatom is only metastable on the surface.", "r²SCAN+rVV10": 0.178, "PBEsol": 0.056, "RPBE": 0.08}, {"member": "Ru", "note": "Its own record lists a doubt, and the adatom is only metastable on the surface.", "r²SCAN+rVV10": 0.0, "PBEsol": -0.026, "RPBE": -0.084}, {"member": "Rh", "note": "Its own record lists a doubt, and the adatom is only metastable on the surface.", "r²SCAN+rVV10": -0.088, "PBEsol": -0.126, "RPBE": -0.121}, {"member": "Pd", "r²SCAN+rVV10": 0.048, "PBEsol": 0.033, "RPBE": 0.039}, {"member": "Ag", "r²SCAN+rVV10": 0.26, "PBEsol": 0.24, "RPBE": 0.299}, {"member": "In", "r²SCAN+rVV10": 0.186, "PBEsol": 0.176, "RPBE": 0.202}, {"member": "Sn", "r²SCAN+rVV10": 0.046, "PBEsol": 0.041, "RPBE": 0.024}, {"member": "Sb", "r²SCAN+rVV10": -0.069, "PBEsol": -0.07, "RPBE": -0.087}, {"member": "Hf", "note": "Its own record lists a doubt, and the adatom is only metastable on the surface."}, {"member": "Ta", "note": "Its own record lists a doubt, and the adatom is only metastable on the surface.", "r²SCAN+rVV10": -0.016}, {"member": "W", "note": "Its own record lists a doubt, and the adatom is only metastable on the surface.", "r²SCAN+rVV10": -0.017, "PBEsol": -0.021, "RPBE": -0.081}, {"member": "Ir", "note": "Its own record lists a doubt, and the adatom is only metastable on the surface.", "r²SCAN+rVV10": -0.041, "PBEsol": -0.055, "RPBE": -0.049}, {"member": "Pt", "note": "Its own record lists a doubt, and the adatom is only metastable on the surface.", "r²SCAN+rVV10": -0.144, "PBEsol": -0.153, "RPBE": -0.133}, {"member": "Au", "r²SCAN+rVV10": 0.076, "PBEsol": 0.068, "RPBE": 0.096}, {"member": "Bi", "PBEsol": 0.0, "RPBE": -0.024}]}, {"quantity": "energy at the step's foot, from the terrace, in eV", "methods_and_checks": ["Plane-wave PAW in the DFT code. Sites and paths were searched on a learned potential that was corrected to each member's first method, and were converged in every semilocal one, while any hybrid's values are single points. The steps lie only four to six rows apart, and wider terraces weren't tried. That, the slab's thinness and its k-mesh can each move a small value by a large part of itself. It is negative where the step's foot binds the adatom more strongly than the terrace does. It wasn't checked against measurements."], "members": [{"member": "Mg", "r²SCAN+rVV10": -0.595, "PBEsol": -0.598, "RPBE": -0.503}, {"member": "Al", "note": "Its own record lists a doubt, and the adatom is only metastable on the surface.", "r²SCAN+rVV10": -0.885, "PBEsol": -0.876, "RPBE": -0.743}, {"member": "Ti", "r²SCAN+rVV10": -0.829, "PBEsol": -0.955, "RPBE": -0.771}, {"member": "Cr", "r²SCAN+rVV10": -0.643, "PBEsol": -0.711, "RPBE": -0.557}, {"member": "Mn", "r²SCAN+rVV10": -0.699, "PBEsol": -0.757, "RPBE": -0.589}, {"member": "Fe", "r²SCAN+rVV10": -0.792, "PBEsol": -0.874, "RPBE": -0.669}, {"member": "Co", "r²SCAN+rVV10": -0.771, "PBEsol": -0.846, "RPBE": -0.632}, {"member": "Ni", "r²SCAN+rVV10": -0.776, "PBEsol": -0.895, "RPBE": -0.697}, {"member": "Cu", "r²SCAN+rVV10": -0.701, "PBEsol": -0.697, "RPBE": -0.507}, {"member": "Zn", "r²SCAN+rVV10": -0.639, "PBEsol": -0.619, "RPBE": -0.419}, {"member": "Zr", "note": "Its own record lists a doubt, and the adatom is only metastable on the surface.", "r²SCAN+rVV10": -1.119}, {"member": "Nb", "note": "Its own record lists a doubt, and the adatom is only metastable on the surface.", "r²SCAN+rVV10": -1.033, "RPBE": -0.902}, {"member": "Mo", "note": "Its own record lists a doubt, and the adatom is only metastable on the surface.", "r²SCAN+rVV10": -0.81, "PBEsol": -1.0, "RPBE": -0.723}, {"member": "Ru", "note": "Its own record lists a doubt, and the adatom is only metastable on the surface.", "r²SCAN+rVV10": -0.998, "PBEsol": -1.139, "RPBE": -0.868}, {"member": "Rh", "note": "Its own record lists a doubt, and the adatom is only metastable on the surface.", "r²SCAN+rVV10": -1.105, "PBEsol": -1.114, "RPBE": -0.88}, {"member": "Pd", "r²SCAN+rVV10": -0.875, "PBEsol": -0.88, "RPBE": -0.658}, {"member": "Ag", "r²SCAN+rVV10": -0.568, "PBEsol": -0.569, "RPBE": -0.362}, {"member": "In", "r²SCAN+rVV10": -0.605, "PBEsol": -0.595, "RPBE": -0.383}, {"member": "Sn", "r²SCAN+rVV10": -0.739, "PBEsol": -0.733, "RPBE": -0.564}, {"member": "Sb", "r²SCAN+rVV10": -0.749, "PBEsol": -0.746, "RPBE": -0.578}, {"member": "Hf", "note": "Its own record lists a doubt, and the adatom is only metastable on the surface."}, {"member": "Ta", "note": "Its own record lists a doubt, and the adatom is only metastable on the surface."}, {"member": "W", "note": "Its own record lists a doubt, and the adatom is only metastable on the surface.", "r²SCAN+rVV10": -1.099, "PBEsol": -1.279, "RPBE": -0.957}, {"member": "Ir", "note": "Its own record lists a doubt, and the adatom is only metastable on the surface.", "r²SCAN+rVV10": -1.274, "PBEsol": -1.275, "RPBE": -1.015}, {"member": "Pt", "note": "Its own record lists a doubt, and the adatom is only metastable on the surface.", "r²SCAN+rVV10": -1.106, "RPBE": -0.843}, {"member": "Au", "r²SCAN+rVV10": -0.701, "PBEsol": -0.701, "RPBE": -0.442}, {"member": "Bi", "r²SCAN+rVV10": -0.689, "PBEsol": -0.687, "RPBE": -0.526}]}, {"quantity": "adsorption energy at the step's foot, in eV", "methods_and_checks": ["Plane-wave PAW in the DFT code. Sites and paths were searched on a learned potential that was corrected to each member's first method, and were converged in every semilocal one, while any hybrid's values are single points. The steps lie only four to six rows apart, and wider terraces weren't tried. That, the slab's thinness and its k-mesh can each move a small value by a large part of itself. An adsorption energy is from the clean slab and the free atom, and is negative where the atom binds. Against 26 measured adsorption energies of metal atoms, nearly all on metals, r²SCAN+rVV10's median error is 26% (0.53 eV; always guessing the measured median gives 15%), and it binds too strongly in 21. That misses our mark of 10%."], "members": [{"member": "Mg", "r²SCAN+rVV10": -2.641, "PBEsol": -2.556, "RPBE": -1.854}, {"member": "Al", "note": "Its own record lists a doubt, and the adatom is only metastable on the surface.", "r²SCAN+rVV10": -4.278, "PBEsol": -4.341, "RPBE": -3.462}, {"member": "Ti", "r²SCAN+rVV10": -4.259, "PBEsol": -4.911, "RPBE": -3.787}, {"member": "Cr", "r²SCAN+rVV10": -3.024, "PBEsol": -3.257, "RPBE": -2.44}, {"member": "Mn", "r²SCAN+rVV10": -3.407, "PBEsol": -3.641, "RPBE": -2.653}, {"member": "Fe", "r²SCAN+rVV10": -3.832, "PBEsol": -4.17, "RPBE": -3.039}, {"member": "Co", "r²SCAN+rVV10": -3.899, "PBEsol": -4.181, "RPBE": -3.022}, {"member": "Ni", "r²SCAN+rVV10": -3.903, "PBEsol": -4.532, "RPBE": -3.295}, {"member": "Cu", "r²SCAN+rVV10": -3.869, "PBEsol": -3.803, "RPBE": -2.826}, {"member": "Zn", "r²SCAN+rVV10": -2.156, "PBEsol": -2.045, "RPBE": -1.151}, {"member": "Zr", "note": "Its own record lists a doubt, and the adatom is only metastable on the surface.", "r²SCAN+rVV10": -5.322, "PBEsol": -6.122, "RPBE": -4.743}, {"member": "Nb", "note": "Its own record lists a doubt, and the adatom is only metastable on the surface.", "r²SCAN+rVV10": -4.515, "PBEsol": -5.275, "RPBE": -3.958}, {"member": "Mo", "note": "Its own record lists a doubt, and the adatom is only metastable on the surface.", "r²SCAN+rVV10": -3.328, "PBEsol": -3.891, "RPBE": -2.737}, {"member": "Ru", "note": "Its own record lists a doubt, and the adatom is only metastable on the surface.", "r²SCAN+rVV10": -4.461, "PBEsol": -5.114, "RPBE": -3.663}, {"member": "Rh", "note": "Its own record lists a doubt, and the adatom is only metastable on the surface.", "r²SCAN+rVV10": -4.616, "PBEsol": -5.387, "RPBE": -3.937}, {"member": "Pd", "r²SCAN+rVV10": -4.432, "PBEsol": -4.365, "RPBE": -3.177}, {"member": "Ag", "r²SCAN+rVV10": -3.27, "PBEsol": -3.181, "RPBE": -2.186}, {"member": "In", "r²SCAN+rVV10": -3.503, "PBEsol": -3.501, "RPBE": -2.54}, {"member": "Sn", "r²SCAN+rVV10": -4.403, "PBEsol": -4.513, "RPBE": -3.46}, {"member": "Sb", "r²SCAN+rVV10": -4.142, "PBEsol": -4.35, "RPBE": -3.251}, {"member": "Hf", "note": "Its own record lists a doubt, and the adatom is only metastable on the surface.", "r²SCAN+rVV10": -5.724, "PBEsol": -6.175, "RPBE": -4.76}, {"member": "Ta", "note": "Its own record lists a doubt, and the adatom is only metastable on the surface.", "r²SCAN+rVV10": -5.497, "PBEsol": -6.161, "RPBE": -4.614}, {"member": "W", "note": "Its own record lists a doubt, and the adatom is only metastable on the surface.", "r²SCAN+rVV10": -4.292, "PBEsol": -4.983, "RPBE": -3.644}, {"member": "Ir", "note": "Its own record lists a doubt, and the adatom is only metastable on the surface.", "r²SCAN+rVV10": -5.578, "PBEsol": -6.301, "RPBE": -4.716}, {"member": "Pt", "note": "Its own record lists a doubt, and the adatom is only metastable on the surface.", "r²SCAN+rVV10": -5.875, "PBEsol": -6.057, "RPBE": -4.701}, {"member": "Au", "r²SCAN+rVV10": -4.151, "PBEsol": -4.022, "RPBE": -2.893}, {"member": "Bi", "r²SCAN+rVV10": -3.764, "PBEsol": -4.051, "RPBE": -2.966}], "agreement": {"margin": 0.02, "all methods": {"on_each_member's_sign": {"agree": 27, "disagree": 0}, "on_each_pair's_order": {"agree": 309, "disagree": 31, "too_close_to_tell": 11}}, "PBEsol against r²SCAN+rVV10": {"on_each_member's_sign": {"agree": 27, "disagree": 0}, "on_each_pair's_order": {"agree": 318, "disagree": 24, "too_close_to_tell": 9}, "mean_difference": -0.324, "mean_absolute_difference_as_percent_of_the_mean_size": 8.8, "mean_absolute_difference_in_changes_between_members_as_percent_of_their_mean_size": 36.3}, "RPBE against r²SCAN+rVV10": {"on_each_member's_sign": {"agree": 27, "disagree": 0}, "on_each_pair's_order": {"agree": 316, "disagree": 26, "too_close_to_tell": 9}, "mean_difference": 0.839, "mean_absolute_difference_as_percent_of_the_mean_size": 20.2, "mean_absolute_difference_in_changes_between_members_as_percent_of_their_mean_size": 23.7}}}]}